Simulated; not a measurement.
{"formula": "AgInSe2", "space_group": "I-42d", "property": "point defect", "of": {"defect": "Ag vacancy"}, "method": {"name": "HSE06 supercell at one k-point, with the atoms held where r²SCAN+rVV10 left them after a search in PBEsol, and corrected for its size", "program": "VASP 6.6.1, with our DFT code for the band gap and the permittivities, and pydefect 0.10.1 for the correction", "known_error": "This sort of defect wasn't checked systematically, but donors' levels deeper than 0.1 eV were 0.3 eV from measured ones on average, and anion vacancies' 0.5 eV."}, "notes": ["A shallow level's depth isn't the hybrid's own, since the model takes its mass and permittivity from the study in r²SCAN.", "The remaining notes are on the crystal's structure and ground state.", "r²SCAN+rVV10 puts Cu's and Ag's filled d levels too high, so such a compound's gap is typically 0.6 to 1.1 eV too narrow, and can close."], "caution": "Some of these results are doubtful; see the notes after them.", "values": {"host_band_gap_eV": 0.93, "stable_charges": [0, -1], "transition_levels": [{"charges": "0/-1", "above_valence_band_eV": 0.05, "below_conduction_band_eV": 0.88, "kind": "shallow acceptor"}]}, "structure": {"cell": {"a": 6.117, "c": 11.803}, "sites": [["Ag", "4a", 0, 0, 0], ["In", "4b", 0, 0, 0.5], ["Se", "8d", 0.2555, 0.25, 0.125]], "relaxed_in": "r²SCAN+rVV10", "starting_structure": "a measured one from the Crystallography Open Database"}, "ground_state": {"method": "r²SCAN+rVV10", "program": "our DFT code", "energy_above_hull_meV_per_atom": 0, "magnetic_order": "none"}, "notes_on_the_results": {"notes": ["Charges from +1 to −1 were calculated, in a supercell of 48 atoms whose images lie 11.3 Å apart. There, at one mean-value k-point, away from Γ, VASP relaxed six defect structures with PBEsol, and then, with r²SCAN+rVV10, the best at each charge that the defect held. A relaxation stops, often at its first step in the second functional, once it is predicted to gain under 4 meV more in the first or 8 meV in the second, and that gain is counted. One that runs out of steps may have up to 50 meV left. The size correction (after Kumagai and Oba) uses a static permittivity of 10.5 to 11.1 by axis, from our DFT code's perturbation theory with r²SCAN. That functional gives this crystal a direct gap of only 0.41 eV, so the permittivity is a rough one, from a coarse k-mesh that avoids the points of high symmetry.", "VASP then ran HSE06 on two of the defect's structures and on the perfect cell, with the atoms held. Those are the states that were stable in r²SCAN or might become so, and the hybrid hasn't tested any other charge. The valence-band top is the perfect cell's highest level, moved by r²SCAN's step from its k-point to the true top, and the gap of 0.9 eV is HSE06's by our DFT code.", "As the Fermi level rises through the gap, the defect's charge goes from 0 to −1. (0/−1) is shallow: no deeper state of its hole was found, and a hydrogen-like model with a calculated band mass of 0.39 free-electron masses binds it by roughly 0.047 eV. No positive state was found to be stable in the gap.", "Counting from the valence-band top, the study from r²SCAN+rVV10's energies, in the same gap, has (0/−1) shallow, about 0.047 eV from the valence-band top by a hydrogen-like model.", "At a charge of −1, its 4 nearest Se (at first 2.64 Å away) move about 0.25 Å inwards.", "In HSE06 some of the charge is in a band at a charge of 0, so that state is left out.", "These further numbers aren't settled. A state at a charge of 0 isn't counted, since some of the charge is in a band. If it is counted, then by HSE06's own states, at 0 and −1, (0/−1) lies 0.04 eV inside the valence band. The energy of so spread a hole depends on the cell. At its one k-point, the perfect crystal's highest filled level lies 0.23 eV below the valence-band top, and the hole gains up to 0.10 eV by exchange with itself."]}, "run_times": {"this_property": ["Our DFT code, r²SCAN single point, 2 runs (8 atoms): 8 s (75 k-points) and 14 s (200 k-points) on 4 vCPUs.", "Our DFT code, r²SCAN single point with band energies, 3 runs (8 atoms, 5×5×5 k-mesh): from 10 s (bands at 3 k-points) to 20 s (bands at 70 k-points) on 4 vCPUs (AMD EPYC), summing to 40 s.", "Our DFT code, HSE06 single point, 2 runs (8 atoms, 75 k-points): 35 to 37 s each on 16 vCPUs (AMD EPYC).", "Our DFT code, r²SCAN DFPT permittivity and Born charges with their ground state (8 atoms, 75 k-points): 2.3 min on 16 vCPUs (AMD EPYC).", "Our DFT code, r²SCAN DFPT Γ-point phonons with their ground state (8 atoms, 75 k-points): 11 min on 16 vCPUs (AMD EPYC).", "pydefect, finite-size charge corrections, 6 runs: 2 to 3 s each on 4 vCPUs (AMD EPYC), summing to 16 s.", "Its runs, timed or not, include those on the perfect crystal, and the semilocal search for the defect's structures."]}}